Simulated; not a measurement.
{"material": "amorphous Nb₀.₆Zr₀.₄O₂.₃ on GaN", "family": "amorphous insulators on GaN and silicon carbide", "design": {"channel": "GaN", "host": "Nb", "guest": "Zr", "share": 0.4, "nitrogen": 0}, "what": "one periodic stack of amorphous Nb₀.₆Zr₀.₄O₂.₃ and GaN(0001), with two interfaces", "formula": "Ga120Nb18Zr12H18N120O78", "method": "Quenched from the melt with the learned potential PET-MAD, and partly relaxed in r²SCAN with the channel's inner planes held. The barriers use this stack's line-up, HSE06 edges for the channel, and dielectric-dependent PBE0 edges for the vibrating glass. The channel is two mirrored halves, whose backs are capped with hydrogen and face each other across a gap.", "check_against_measurements": {"summary": "Barriers for holes were compared with 18 photoemission values from three groups, mostly of simple oxides on GaN. A change of insulator within one group's values was 0.63 eV off, against 1.03 eV for predicting no change, but among the metal oxides alone it was hardly better than predicting no change. Barriers for electrons failed the same check (1.6 eV off, no better than no change), and oxynitrides, the interface's own dipole and the other properties are unchecked.", "properties": {"barrier for holes": {"bar": "missed, with an error in a change of 0.63 eV, where 0.5 was allowed and predicting no change gives 1.03", "least_change_taken_as_resolved": "0.65 eV"}}, "failed": {"barrier for electrons": "an error in a change of 1.63 eV, against a bar of 0.50 and 1.60 for predicting no change"}}, "known_limit": "Against 12 measured cases on GaN and SiC, ten of this method's conduction edges were within about 0.8 eV, as often high as low. MgO's was about 3 eV too low, and that of an oxide of Al and Ti 1.5 eV too high. So a change in the barrier for electrons between insulators was no better than predicting none.", "caveats": ["By our own rule, a cell is partly crystallised if its cations' strongest Bragg peak is over half a perfect crystal's. Glassy ones have 0.15 to 0.4 of it, and some lie between.", "The hybrid's gaps of these glasses can miss those of real films by about 2 eV either way. Silica's is 9.9 eV against a measured 8.9 (Afanas'ev and Stesmans, 2000), and MgO's barriers on GaN are 2.3 eV for holes and 0.1 for electrons, against a measured 1.2 and 2.8 (Supardan and colleagues, 2019)."], "quench_ps": 14.1, "partly_crystallised": false, "strongest_bragg_peak_of_the_cations": 0.358, "barriers_ev": {"electrons": 0.496, "holes": 1.525}, "r2scan_gap_at_one_k_point_ev": 2.341, "largest_force_left_ev_angstrom": 0.664, "structure_from_learned_potential": {"lattice_angstrom": [[9.567, 5.524, 0.0], [-9.567, 5.524, 0.0], [0.0, 0.0, 47.153]], "sites_fractional": [["Ga", 0.0005, 0.501, 0.5947], ["Ga", 0.1684, 0.8332, 0.5946], ["Ga", 0.9989, 0.9989, 0.5945], ["Ga", 0.1689, 0.3358, 0.593], ["Ga", 0.3353, 0.6679, 0.596], ["Ga", 0.3279, 0.1627, 0.595], ["Ga", 0.5016, 0.4985, 0.5958], ["Ga", 0.6646, 0.8308, 0.5947], ["Ga", 0.4972, 0.9977, 0.5942], ["Ga", 0.666, 0.3345, 0.5951], ["Ga", 0.8336, 0.6675, 0.5956], ["Ga", 0.8331, 0.1656, 0.5954], ["N", 0.1681, 0.665, 0.5815], ["N", 0.332, 0.0002, 0.5807], ["N", 0.1638, 0.1667, 0.5809], ["N", 0.3373, 0.5026, 0.5816], ["N", 0.5002, 0.8326, 0.5809], ["N", 0.4959, 0.3293, 0.5819], ["N", 0.667, 0.6645, 0.5812], ["N", 0.8317, 0.9995, 0.5816], ["N", 0.6663, 0.1668, 0.5825], ["N", 0.8343, 0.5009, 0.5816], ["N", 0.0007, 0.8322, 0.5812], ["N", 0.9986, 0.3336, 0.5811], ["Ga", 0.1672, 0.6664, 0.5401], ["Ga", 0.333, 0.0001, 0.5398], ["Ga", 0.1663, 0.1664, 0.5398], ["Ga", 0.3347, 0.5012, 0.5402], ["Ga", 0.5, 0.8329, 0.54], ["Ga", 0.4991, 0.3328, 0.5404], ["Ga", 0.6668, 0.6662, 0.5401], ["Ga", 0.8331, 1.0, 0.5402], ["Ga", 0.6667, 0.1668, 0.5405], ["Ga", 0.8337, 0.5005, 0.5402], ["Ga", 1.0, 0.8328, 0.5401], ["Ga", 0.9995, 0.3334, 0.5399], ["N", 0.0, 0.5, 0.5264], ["N", 0.1667, 0.8333, 0.5264], ["N", 0.0, 0.0, 0.5264], ["N", 0.1667, 0.3333, 0.5264], ["N", 0.3333, 0.6667, 0.5264], ["N", 0.3333, 0.1667, 0.5264], ["N", 0.5, 0.5, 0.5264], ["N", 0.6667, 0.8333, 0.5264], ["N", 0.5, 0.0, 0.5264], ["N", 0.6667, 0.3333, 0.5264], ["N", 0.8333, 0.6667, 0.5264], ["N", 0.8333, 0.1667, 0.5264], ["Ga", 0.0, 0.5, 0.4849], ["Ga", 0.1667, 0.8333, 0.4849], ["Ga", 0.0, 0.0, 0.4849], ["Ga", 0.1667, 0.3333, 0.4849], ["Ga", 0.3333, 0.6667, 0.4849], ["Ga", 0.3333, 0.1667, 0.4849], ["Ga", 0.5, 0.5, 0.4849], ["Ga", 0.6667, 0.8333, 0.4849], ["Ga", 0.5, 0.0, 0.4849], ["Ga", 0.6667, 0.3333, 0.4849], ["Ga", 0.8333, 0.6667, 0.4849], ["Ga", 0.8333, 0.1667, 0.4849], ["N", 0.1667, 0.6667, 0.4713], ["N", 0.3333, 1.0, 0.4713], ["N", 0.1667, 0.1667, 0.4713], ["N", 0.3333, 0.5, 0.4713], ["N", 0.5, 0.8333, 0.4713], ["N", 0.5, 0.3333, 0.4713], ["N", 0.6667, 0.6667, 0.4713], ["N", 0.8333, 1.0, 0.4713], ["N", 0.6667, 0.1667, 0.4713], ["N", 0.8333, 0.5, 0.4713], ["N", 0.0, 0.8333, 0.4713], ["N", 1.0, 0.3333, 0.4713], ["Ga", 0.1667, 0.6667, 0.4298], ["Ga", 0.3333, 1.0, 0.4298], ["Ga", 0.1667, 0.1667, 0.4298], ["Ga", 0.3333, 0.5, 0.4298], ["Ga", 0.5, 0.8333, 0.4298], ["Ga", 0.5, 0.3333, 0.4298], ["Ga", 0.6667, 0.6667, 0.4298], ["Ga", 0.8333, 1.0, 0.4298], ["Ga", 0.6667, 0.1667, 0.4298], ["Ga", 0.8333, 0.5, 0.4298], ["Ga", 0.0, 0.8333, 0.4298], ["Ga", 1.0, 0.3333, 0.4298], ["N", 0.0, 0.5, 0.4162], ["N", 0.1667, 0.8333, 0.4162], ["N", 0.0, 0.0, 0.4162], ["N", 0.1667, 0.3333, 0.4162], ["N", 0.3333, 0.6667, 0.4162], ["N", 0.3333, 0.1667, 0.4162], ["N", 0.5, 0.5, 0.4162], ["N", 0.6667, 0.8333, 0.4162], ["N", 0.5, 0.0, 0.4162], ["N", 0.6667, 0.3333, 0.4162], ["N", 0.8333, 0.6667, 0.4162], ["N", 0.8333, 0.1667, 0.4162], ["Ga", 0.0, 0.5, 0.3747], ["Ga", 0.1667, 0.8333, 0.3747], ["Ga", 0.0, 0.0, 0.3747], ["Ga", 0.1667, 0.3333, 0.3747], ["Ga", 0.3333, 0.6667, 0.3747], ["Ga", 0.3333, 0.1667, 0.3747], ["Ga", 0.5, 0.5, 0.3747], ["Ga", 0.6667, 0.8333, 0.3747], ["Ga", 0.5, 0.0, 0.3747], ["Ga", 0.6667, 0.3333, 0.3747], ["Ga", 0.8333, 0.6667, 0.3747], ["Ga", 0.8333, 0.1667, 0.3747], ["N", 0.1667, 0.6667, 0.3611], ["N", 0.3333, 1.0, 0.3611], ["N", 0.1667, 0.1667, 0.3611], ["N", 0.3333, 0.5, 0.3611], ["N", 0.5, 0.8333, 0.3611], ["N", 0.5, 0.3333, 0.3611], ["N", 0.6667, 0.6667, 0.3611], ["N", 0.8333, 1.0, 0.3611], ["N", 0.6667, 0.1667, 0.3611], ["N", 0.8333, 0.5, 0.3611], ["N", 0.0, 0.8333, 0.3611], ["N", 1.0, 0.3333, 0.3611], ["H", 0.3333, 1.0, 0.3395], ["H", 0.1667, 0.1667, 0.3395], ["H", 0.3333, 0.5, 0.3395], ["H", 0.5, 0.8333, 0.3395], ["H", 0.6667, 0.6667, 0.3395], ["H", 0.6667, 0.1667, 0.3395], ["H", 0.8333, 0.5, 0.3395], ["H", 0.0, 0.8333, 0.3395], ["H", 1.0, 0.3333, 0.3395], ["Ga", 0.0013, 0.5029, 0.0017], ["Ga", 0.1675, 0.8337, 0.9984], ["Ga", 0.0024, 0.002, 0.9989], ["Ga", 0.1648, 0.3386, 0.999], ["Ga", 0.3341, 0.6674, 0.0005], ["Ga", 0.3325, 0.1668, 0.9991], ["Ga", 0.5011, 0.5001, 0.0007], ["Ga", 0.6704, 0.8325, 0.0002], ["Ga", 0.5007, 0.999, 0.9993], ["Ga", 0.6654, 0.3358, 0.0018], ["Ga", 0.8382, 0.6702, 0.003], ["Ga", 0.8338, 0.1708, 0.9989], ["N", 0.1686, 0.6702, 0.0142], ["N", 0.3345, 0.0, 0.0126], ["N", 0.1664, 0.1712, 0.0121], ["N", 0.3334, 0.5005, 0.0133], ["N", 0.5046, 0.835, 0.0131], ["N", 0.4961, 0.3306, 0.0142], ["N", 0.6683, 0.6669, 0.0146], ["N", 0.8361, 0.004, 0.0124], ["N", 0.6649, 0.1663, 0.0135], ["N", 0.8334, 0.5003, 0.0147], ["N", 0.0065, 0.8401, 0.0143], ["N", 0.9985, 0.3344, 0.014], ["Ga", 0.1672, 0.6679, 0.0551], ["Ga", 0.3335, 0.9999, 0.0543], ["Ga", 0.1667, 0.1674, 0.0542], ["Ga", 0.3331, 0.4998, 0.0548], ["Ga", 0.5009, 0.8339, 0.0547], ["Ga", 0.499, 0.3325, 0.0552], ["Ga", 0.6665, 0.6667, 0.0555], ["Ga", 0.8342, 0.0009, 0.0544], ["Ga", 0.6664, 0.1661, 0.0548], ["Ga", 0.8335, 0.4997, 0.0557], ["Ga", 0.0021, 0.8352, 0.0552], ["Ga", 0.9997, 0.3331, 0.055], ["N", 0.0, 0.5, 0.0687], ["N", 0.1667, 0.8333, 0.0687], ["N", 0.0, 0.0, 0.0687], ["N", 0.1667, 0.3333, 0.0687], ["N", 0.3333, 0.6667, 0.0687], ["N", 0.3333, 0.1667, 0.0687], ["N", 0.5, 0.5, 0.0687], ["N", 0.6667, 0.8333, 0.0687], ["N", 0.5, 0.0, 0.0687], ["N", 0.6667, 0.3333, 0.0687], ["N", 0.8333, 0.6667, 0.0687], ["N", 0.8333, 0.1667, 0.0687], ["Ga", 0.0, 0.5, 0.1102], ["Ga", 0.1667, 0.8333, 0.1102], ["Ga", 0.0, 0.0, 0.1102], ["Ga", 0.1667, 0.3333, 0.1102], ["Ga", 0.3333, 0.6667, 0.1102], ["Ga", 0.3333, 0.1667, 0.1102], ["Ga", 0.5, 0.5, 0.1102], ["Ga", 0.6667, 0.8333, 0.1102], ["Ga", 0.5, 0.0, 0.1102], ["Ga", 0.6667, 0.3333, 0.1102], ["Ga", 0.8333, 0.6667, 0.1102], ["Ga", 0.8333, 0.1667, 0.1102], ["N", 0.1667, 0.6667, 0.1237], ["N", 0.3333, 1.0, 0.1237], ["N", 0.1667, 0.1667, 0.1237], ["N", 0.3333, 0.5, 0.1237], ["N", 0.5, 0.8333, 0.1237], ["N", 0.5, 0.3333, 0.1237], ["N", 0.6667, 0.6667, 0.1237], ["N", 0.8333, 1.0, 0.1237], ["N", 0.6667, 0.1667, 0.1237], ["N", 0.8333, 0.5, 0.1237], ["N", 0.0, 0.8333, 0.1237], ["N", 1.0, 0.3333, 0.1237], ["Ga", 0.1667, 0.6667, 0.1652], ["Ga", 0.3333, 1.0, 0.1652], ["Ga", 0.1667, 0.1667, 0.1652], ["Ga", 0.3333, 0.5, 0.1652], ["Ga", 0.5, 0.8333, 0.1652], ["Ga", 0.5, 0.3333, 0.1652], ["Ga", 0.6667, 0.6667, 0.1652], ["Ga", 0.8333, 1.0, 0.1652], ["Ga", 0.6667, 0.1667, 0.1652], ["Ga", 0.8333, 0.5, 0.1652], ["Ga", 0.0, 0.8333, 0.1652], ["Ga", 1.0, 0.3333, 0.1652], ["N", 0.0, 0.5, 0.1788], ["N", 0.1667, 0.8333, 0.1788], ["N", 0.0, 0.0, 0.1788], ["N", 0.1667, 0.3333, 0.1788], ["N", 0.3333, 0.6667, 0.1788], ["N", 0.3333, 0.1667, 0.1788], ["N", 0.5, 0.5, 0.1788], ["N", 0.6667, 0.8333, 0.1788], ["N", 0.5, 0.0, 0.1788], ["N", 0.6667, 0.3333, 0.1788], ["N", 0.8333, 0.6667, 0.1788], ["N", 0.8333, 0.1667, 0.1788], ["Ga", 0.0, 0.5, 0.2203], ["Ga", 0.1667, 0.8333, 0.2203], ["Ga", 0.0, 0.0, 0.2203], ["Ga", 0.1667, 0.3333, 0.2203], ["Ga", 0.3333, 0.6667, 0.2203], ["Ga", 0.3333, 0.1667, 0.2203], ["Ga", 0.5, 0.5, 0.2203], ["Ga", 0.6667, 0.8333, 0.2203], ["Ga", 0.5, 0.0, 0.2203], ["Ga", 0.6667, 0.3333, 0.2203], ["Ga", 0.8333, 0.6667, 0.2203], ["Ga", 0.8333, 0.1667, 0.2203], ["N", 0.1667, 0.6667, 0.2339], ["N", 0.3333, 1.0, 0.2339], ["N", 0.1667, 0.1667, 0.2339], ["N", 0.3333, 0.5, 0.2339], ["N", 0.5, 0.8333, 0.2339], ["N", 0.5, 0.3333, 0.2339], ["N", 0.6667, 0.6667, 0.2339], ["N", 0.8333, 1.0, 0.2339], ["N", 0.6667, 0.1667, 0.2339], ["N", 0.8333, 0.5, 0.2339], ["N", 0.0, 0.8333, 0.2339], ["N", 1.0, 0.3333, 0.2339], ["H", 0.3333, 1.0, 0.2555], ["H", 0.1667, 0.1667, 0.2555], ["H", 0.3333, 0.5, 0.2555], ["H", 0.5, 0.8333, 0.2555], ["H", 0.6667, 0.6667, 0.2555], ["H", 0.6667, 0.1667, 0.2555], ["H", 0.8333, 0.5, 0.2555], ["H", 0.0, 0.8333, 0.2555], ["H", 1.0, 0.3333, 0.2555], ["O", 0.8165, 0.9254, 0.9075], ["O", 0.6313, 0.3409, 0.8528], ["Nb", 0.8475, 0.8338, 0.9379], ["O", 0.1878, 0.6973, 0.6796], ["O", 0.1691, 0.3613, 0.6319], ["O", 0.0685, 0.242, 0.8515], ["O", 0.1779, 0.8368, 0.9583], ["O", 0.7114, 0.8233, 0.9619], ["Zr", 0.9814, 0.6524, 0.933], ["O", 0.303, 0.98, 0.6777], ["O", 0.7491, 0.1239, 0.7327], ["O", 0.4516, 0.5925, 0.7736], ["O", 0.6139, 0.7212, 0.8695], ["Zr", 0.1867, 0.296, 0.7054], ["O", 0.8371, 0.267, 0.8449], ["O", 0.6683, 0.815, 0.6333], ["O", 0.4643, 0.9678, 0.632], ["O", 0.819, 0.1899, 0.9604], ["O", 0.6586, 0.3365, 0.9626], ["O", 0.2504, 0.4843, 0.9085], ["O", 0.5018, 0.5013, 0.905], ["O", 0.689, 0.8012, 0.7956], ["O", 0.0173, 0.5272, 0.9628], ["Zr", 0.4631, 0.6194, 0.6624], ["Nb", 0.6402, 0.3897, 0.8157], ["O", 0.4698, 0.3393, 0.7949], ["O", 0.7247, 0.9531, 0.8452], ["O", 0.6126, 0.9872, 0.7848], ["O", 0.322, 0.9817, 0.9137], ["O", 0.5558, 0.3453, 0.6881], ["Zr", 0.7763, 0.336, 0.8812], ["O", 0.3397, 0.6881, 0.9623], ["O", 0.1616, 0.8061, 0.8354], ["Nb", 0.1619, 0.2946, 0.8852], ["O", 0.009, 0.2892, 0.9055], ["O", 0.2782, 0.1314, 0.633], ["O", 0.0057, 0.9835, 0.9588], ["O", 0.0015, 0.495, 0.6354], ["O", 0.6684, 0.366, 0.6333], ["Nb", 0.6713, 0.4831, 0.6619], ["O", 0.0115, 0.8526, 0.6766], ["O", 0.189, 0.1578, 0.9035], ["O", 0.5125, 0.5034, 0.6351], ["O", 0.3259, 0.4311, 0.8625], ["Zr", 0.0229, 0.3398, 0.8184], ["O", 0.8805, 0.1439, 0.7982], ["Zr", 0.6618, 0.1793, 0.94], ["O", 0.4864, 0.9767, 0.8392], ["Zr", 0.6668, 0.9302, 0.8865], ["O", 0.9052, 0.5517, 0.8688], ["O", 0.8318, 0.5345, 0.8084], ["O", 0.6212, 0.3037, 0.9096], ["O", 0.3127, 0.3408, 0.742], ["O", 0.3675, 0.762, 0.7954], ["O", 0.6594, 0.6521, 0.6775], ["Nb", 0.1566, 0.0433, 0.6629], ["O", 0.8761, 0.6884, 0.965], ["O", 0.9879, 0.9735, 0.6331], ["O", 0.5674, 0.0739, 0.6886], ["O", 0.1574, 0.6499, 0.9177], ["Nb", 0.3552, 0.4017, 0.7781], ["O", 0.138, 0.3653, 0.9607], ["O", 0.1942, 0.3535, 0.7986], ["O", 0.8373, 0.5287, 0.6802], ["O", 0.0377, 0.3538, 0.6896], ["O", 0.0731, 0.5379, 0.8262], ["Nb", 0.4277, 0.5893, 0.8853], ["O", 0.6201, 0.5685, 0.8261], ["Nb", 0.6422, 0.9738, 0.7069], ["O", 0.9737, 0.3807, 0.773], ["O", 0.4777, 0.7912, 0.9055], ["Nb", 0.4472, 0.1534, 0.7004], ["Nb", 0.7192, 0.7533, 0.8333], ["O", 0.0372, 0.202, 0.7388], ["Zr", 0.687, 0.0946, 0.8211], ["O", 0.6981, 0.1218, 0.8985], ["Nb", 0.5392, 0.8003, 0.7756], ["Nb", 0.3526, 0.8465, 0.6605], ["Zr", 0.8185, 0.8385, 0.6592], ["Nb", 0.1992, 0.0222, 0.9307], ["O", 0.7834, 0.6423, 0.9183], ["O", 0.5627, 0.8329, 0.7363], ["O", 0.0758, 0.1541, 0.6728], ["Zr", 0.6177, 0.4626, 0.9329], ["O", 0.3064, 0.1418, 0.96], ["O", 0.8577, 0.1867, 0.6347], ["O", 0.4824, 0.8086, 0.6815], ["O", 0.6619, 0.2469, 0.8008], ["O", 0.3319, 0.4741, 0.6874], ["Nb", 0.9013, 0.2069, 0.7593], ["Zr", 0.0188, 0.6747, 0.662], ["O", 0.171, 0.8125, 0.6332], ["O", 0.8368, 0.6687, 0.6353], ["Nb", 0.014, 0.3362, 0.6514], ["O", 0.5058, 0.0003, 0.9584], ["O", 0.7763, 0.9563, 0.6881], ["Zr", 0.3428, 0.8155, 0.9345], ["O", 0.0286, 0.85, 0.9175], ["O", 0.5194, 0.4934, 0.9629], ["O", 0.4532, 0.1376, 0.7363], ["O", 0.3509, 0.6806, 0.6354], ["Nb", 0.0841, 0.4447, 0.9326], ["O", 0.8935, 0.7735, 0.8368], ["Nb", 0.3309, 0.8023, 0.8321], ["O", 0.2733, 0.1679, 0.6958], ["O", 0.3498, 0.6859, 0.8559], ["O", 0.8967, 0.4357, 0.9175], ["Nb", 0.9751, 0.637, 0.8354]]}, "structure_after_r2scan": {"lattice_angstrom": [[9.567, 5.524, 0.0], [-9.567, 5.524, 0.0], [0.0, 0.0, 47.153]], "sites_fractional": [["Ga", 0.0002, 0.5004, 0.595], ["Ga", 0.168, 0.8325, 0.5947], ["Ga", 0.9979, 0.9985, 0.5943], ["Ga", 0.1696, 0.3367, 0.5929], ["Ga", 0.3345, 0.6683, 0.596], ["Ga", 0.327, 0.1626, 0.5949], ["Ga", 0.5017, 0.4977, 0.5955], ["Ga", 0.6636, 0.8298, 0.5945], ["Ga", 0.4969, 0.9976, 0.5939], ["Ga", 0.6659, 0.334, 0.595], ["Ga", 0.8332, 0.6664, 0.5954], ["Ga", 0.8329, 0.1656, 0.5954], ["N", 0.1673, 0.6647, 0.5815], ["N", 0.3312, 0.9999, 0.5809], ["N", 0.1632, 0.1666, 0.5809], ["N", 0.3382, 0.5036, 0.5815], ["N", 0.4997, 0.8326, 0.5809], ["N", 0.4957, 0.3285, 0.5819], ["N", 0.6671, 0.664, 0.5811], ["N", 0.8308, 0.999, 0.5816], ["N", 0.6662, 0.1665, 0.5825], ["N", 0.8342, 0.5003, 0.5816], ["N", 0.0006, 0.8321, 0.5814], ["N", 0.9988, 0.3336, 0.5812], ["Ga", 0.167, 0.6663, 0.5402], ["Ga", 0.3328, 0.0, 0.5398], ["Ga", 0.1662, 0.1665, 0.5397], ["Ga", 0.3349, 0.5015, 0.5401], ["Ga", 0.4998, 0.8328, 0.5399], ["Ga", 0.4991, 0.3328, 0.5403], ["Ga", 0.6669, 0.6662, 0.5401], ["Ga", 0.8329, 1.0, 0.5402], ["Ga", 0.6668, 0.1668, 0.5404], ["Ga", 0.8339, 0.5006, 0.5402], ["Ga", 1.0, 0.8327, 0.5401], ["Ga", 0.9995, 0.3336, 0.5399], ["N", 0.0, 0.5, 0.5264], ["N", 0.1667, 0.8333, 0.5264], ["N", 0.0, 0.0, 0.5264], ["N", 0.1667, 0.3333, 0.5264], ["N", 0.3333, 0.6667, 0.5264], ["N", 0.3333, 0.1667, 0.5264], ["N", 0.5, 0.5, 0.5264], ["N", 0.6667, 0.8333, 0.5264], ["N", 0.5, 0.0, 0.5264], ["N", 0.6667, 0.3333, 0.5264], ["N", 0.8333, 0.6667, 0.5264], ["N", 0.8333, 0.1667, 0.5264], ["Ga", 0.0, 0.5, 0.4849], ["Ga", 0.1667, 0.8333, 0.4849], ["Ga", 0.0, 0.0, 0.4849], ["Ga", 0.1667, 0.3333, 0.4849], ["Ga", 0.3333, 0.6667, 0.4849], ["Ga", 0.3333, 0.1667, 0.4849], ["Ga", 0.5, 0.5, 0.4849], ["Ga", 0.6667, 0.8333, 0.4849], ["Ga", 0.5, 0.0, 0.4849], ["Ga", 0.6667, 0.3333, 0.4849], ["Ga", 0.8333, 0.6667, 0.4849], ["Ga", 0.8333, 0.1667, 0.4849], ["N", 0.1667, 0.6667, 0.4713], ["N", 0.3333, 1.0, 0.4713], ["N", 0.1667, 0.1667, 0.4713], ["N", 0.3333, 0.5, 0.4713], ["N", 0.5, 0.8333, 0.4713], ["N", 0.5, 0.3333, 0.4713], ["N", 0.6667, 0.6667, 0.4713], ["N", 0.8333, 1.0, 0.4713], ["N", 0.6667, 0.1667, 0.4713], ["N", 0.8333, 0.5, 0.4713], ["N", 0.0, 0.8333, 0.4713], ["N", 1.0, 0.3333, 0.4713], ["Ga", 0.1667, 0.6667, 0.4298], ["Ga", 0.3333, 1.0, 0.4298], ["Ga", 0.1667, 0.1667, 0.4298], ["Ga", 0.3333, 0.5, 0.4298], ["Ga", 0.5, 0.8333, 0.4298], ["Ga", 0.5, 0.3333, 0.4298], ["Ga", 0.6667, 0.6667, 0.4298], ["Ga", 0.8333, 1.0, 0.4298], ["Ga", 0.6667, 0.1667, 0.4298], ["Ga", 0.8333, 0.5, 0.4298], ["Ga", 0.0, 0.8333, 0.4298], ["Ga", 1.0, 0.3333, 0.4298], ["N", 0.0, 0.5, 0.4162], ["N", 0.1667, 0.8333, 0.4162], ["N", 0.0, 0.0, 0.4162], ["N", 0.1667, 0.3333, 0.4162], ["N", 0.3333, 0.6667, 0.4162], ["N", 0.3333, 0.1667, 0.4162], ["N", 0.5, 0.5, 0.4162], ["N", 0.6667, 0.8333, 0.4162], ["N", 0.5, 0.0, 0.4162], ["N", 0.6667, 0.3333, 0.4162], ["N", 0.8333, 0.6667, 0.4162], ["N", 0.8333, 0.1667, 0.4162], ["Ga", 0.0, 0.5, 0.3747], ["Ga", 0.1667, 0.8333, 0.3747], ["Ga", 0.0, 0.0, 0.3747], ["Ga", 0.1667, 0.3333, 0.3747], ["Ga", 0.3333, 0.6667, 0.3747], ["Ga", 0.3333, 0.1667, 0.3747], ["Ga", 0.5, 0.5, 0.3747], ["Ga", 0.6667, 0.8333, 0.3747], ["Ga", 0.5, 0.0, 0.3747], ["Ga", 0.6667, 0.3333, 0.3747], ["Ga", 0.8333, 0.6667, 0.3747], ["Ga", 0.8333, 0.1667, 0.3747], ["N", 0.1667, 0.6667, 0.3611], ["N", 0.3333, 1.0, 0.3611], ["N", 0.1667, 0.1667, 0.3611], ["N", 0.3333, 0.5, 0.3611], ["N", 0.5, 0.8333, 0.3611], ["N", 0.5, 0.3333, 0.3611], ["N", 0.6667, 0.6667, 0.3611], ["N", 0.8333, 1.0, 0.3611], ["N", 0.6667, 0.1667, 0.3611], ["N", 0.8333, 0.5, 0.3611], ["N", 0.0, 0.8333, 0.3611], ["N", 1.0, 0.3333, 0.3611], ["H", 0.3333, 1.0, 0.3395], ["H", 0.1667, 0.1667, 0.3395], ["H", 0.3333, 0.5, 0.3395], ["H", 0.5, 0.8333, 0.3395], ["H", 0.6667, 0.6667, 0.3395], ["H", 0.6667, 0.1667, 0.3395], ["H", 0.8333, 0.5, 0.3395], ["H", 0.0, 0.8333, 0.3395], ["H", 1.0, 0.3333, 0.3395], ["Ga", 0.0023, 0.5035, 0.0015], ["Ga", 0.1685, 0.8337, 0.9989], ["Ga", 0.0018, 0.0013, 0.9982], ["Ga", 0.1654, 0.339, 0.9995], ["Ga", 0.3351, 0.6678, 0.0004], ["Ga", 0.3332, 0.1671, 0.0005], ["Ga", 0.5, 0.4988, 0.0014], ["Ga", 0.6722, 0.8316, 0.9991], ["Ga", 0.5015, 0.9993, 0.9999], ["Ga", 0.6663, 0.3349, 0.0033], ["Ga", 0.8355, 0.6659, 0.002], ["Ga", 0.8333, 0.1707, 0.9991], ["N", 0.17, 0.6705, 0.0142], ["N", 0.3346, 0.9993, 0.0131], ["N", 0.1654, 0.1702, 0.0123], ["N", 0.3335, 0.501, 0.0136], ["N", 0.5065, 0.8348, 0.0128], ["N", 0.4969, 0.3306, 0.015], ["N", 0.6685, 0.6664, 0.0144], ["N", 0.8363, 0.0033, 0.0121], ["N", 0.6653, 0.1654, 0.0141], ["N", 0.8353, 0.5001, 0.0151], ["N", 0.0034, 0.8366, 0.0132], ["N", 0.9985, 0.3347, 0.0139], ["Ga", 0.1673, 0.6678, 0.0552], ["Ga", 0.3335, 0.9995, 0.0547], ["Ga", 0.166, 0.1672, 0.0544], ["Ga", 0.333, 0.5, 0.055], ["Ga", 0.5014, 0.8337, 0.0546], ["Ga", 0.4991, 0.3327, 0.0557], ["Ga", 0.6668, 0.6669, 0.0553], ["Ga", 0.834, 0.0006, 0.0541], ["Ga", 0.6665, 0.1658, 0.0552], ["Ga", 0.834, 0.5002, 0.0559], ["Ga", 0.0012, 0.8344, 0.0547], ["Ga", 0.9996, 0.3332, 0.055], ["N", 0.0, 0.5, 0.0687], ["N", 0.1667, 0.8333, 0.0687], ["N", 0.0, 0.0, 0.0687], ["N", 0.1667, 0.3333, 0.0687], ["N", 0.3333, 0.6667, 0.0687], ["N", 0.3333, 0.1667, 0.0687], ["N", 0.5, 0.5, 0.0687], ["N", 0.6667, 0.8333, 0.0687], ["N", 0.5, 0.0, 0.0687], ["N", 0.6667, 0.3333, 0.0687], ["N", 0.8333, 0.6667, 0.0687], ["N", 0.8333, 0.1667, 0.0687], ["Ga", 0.0, 0.5, 0.1102], ["Ga", 0.1667, 0.8333, 0.1102], ["Ga", 0.0, 0.0, 0.1102], ["Ga", 0.1667, 0.3333, 0.1102], ["Ga", 0.3333, 0.6667, 0.1102], ["Ga", 0.3333, 0.1667, 0.1102], ["Ga", 0.5, 0.5, 0.1102], ["Ga", 0.6667, 0.8333, 0.1102], ["Ga", 0.5, 0.0, 0.1102], ["Ga", 0.6667, 0.3333, 0.1102], ["Ga", 0.8333, 0.6667, 0.1102], ["Ga", 0.8333, 0.1667, 0.1102], ["N", 0.1667, 0.6667, 0.1237], ["N", 0.3333, 1.0, 0.1237], ["N", 0.1667, 0.1667, 0.1237], ["N", 0.3333, 0.5, 0.1237], ["N", 0.5, 0.8333, 0.1237], ["N", 0.5, 0.3333, 0.1237], ["N", 0.6667, 0.6667, 0.1237], ["N", 0.8333, 1.0, 0.1237], ["N", 0.6667, 0.1667, 0.1237], ["N", 0.8333, 0.5, 0.1237], ["N", 0.0, 0.8333, 0.1237], ["N", 1.0, 0.3333, 0.1237], ["Ga", 0.1667, 0.6667, 0.1652], ["Ga", 0.3333, 1.0, 0.1652], ["Ga", 0.1667, 0.1667, 0.1652], ["Ga", 0.3333, 0.5, 0.1652], ["Ga", 0.5, 0.8333, 0.1652], ["Ga", 0.5, 0.3333, 0.1652], ["Ga", 0.6667, 0.6667, 0.1652], ["Ga", 0.8333, 1.0, 0.1652], ["Ga", 0.6667, 0.1667, 0.1652], ["Ga", 0.8333, 0.5, 0.1652], ["Ga", 0.0, 0.8333, 0.1652], ["Ga", 1.0, 0.3333, 0.1652], ["N", 0.0, 0.5, 0.1788], ["N", 0.1667, 0.8333, 0.1788], ["N", 0.0, 0.0, 0.1788], ["N", 0.1667, 0.3333, 0.1788], ["N", 0.3333, 0.6667, 0.1788], ["N", 0.3333, 0.1667, 0.1788], ["N", 0.5, 0.5, 0.1788], ["N", 0.6667, 0.8333, 0.1788], ["N", 0.5, 0.0, 0.1788], ["N", 0.6667, 0.3333, 0.1788], ["N", 0.8333, 0.6667, 0.1788], ["N", 0.8333, 0.1667, 0.1788], ["Ga", 0.0, 0.5, 0.2203], ["Ga", 0.1667, 0.8333, 0.2203], ["Ga", 0.0, 0.0, 0.2203], ["Ga", 0.1667, 0.3333, 0.2203], ["Ga", 0.3333, 0.6667, 0.2203], ["Ga", 0.3333, 0.1667, 0.2203], ["Ga", 0.5, 0.5, 0.2203], ["Ga", 0.6667, 0.8333, 0.2203], ["Ga", 0.5, 0.0, 0.2203], ["Ga", 0.6667, 0.3333, 0.2203], ["Ga", 0.8333, 0.6667, 0.2203], ["Ga", 0.8333, 0.1667, 0.2203], ["N", 0.1667, 0.6667, 0.2339], ["N", 0.3333, 1.0, 0.2339], ["N", 0.1667, 0.1667, 0.2339], ["N", 0.3333, 0.5, 0.2339], ["N", 0.5, 0.8333, 0.2339], ["N", 0.5, 0.3333, 0.2339], ["N", 0.6667, 0.6667, 0.2339], ["N", 0.8333, 1.0, 0.2339], ["N", 0.6667, 0.1667, 0.2339], ["N", 0.8333, 0.5, 0.2339], ["N", 0.0, 0.8333, 0.2339], ["N", 1.0, 0.3333, 0.2339], ["H", 0.3333, 1.0, 0.2555], ["H", 0.1667, 0.1667, 0.2555], ["H", 0.3333, 0.5, 0.2555], ["H", 0.5, 0.8333, 0.2555], ["H", 0.6667, 0.6667, 0.2555], ["H", 0.6667, 0.1667, 0.2555], ["H", 0.8333, 0.5, 0.2555], ["H", 0.0, 0.8333, 0.2555], ["H", 1.0, 0.3333, 0.2555], ["O", 0.808, 0.9385, 0.9065], ["O", 0.6306, 0.3645, 0.8557], ["Nb", 0.8475, 0.8436, 0.9341], ["O", 0.193, 0.708, 0.6806], ["O", 0.1746, 0.3678, 0.6315], ["O", 0.0848, 0.2593, 0.8545], ["O", 0.1739, 0.8371, 0.9587], ["O", 0.7148, 0.8209, 0.9608], ["Zr", 0.9905, 0.6636, 0.9324], ["O", 0.2885, 0.983, 0.6765], ["O", 0.7321, 0.1205, 0.7276], ["O", 0.4509, 0.6024, 0.7746], ["O", 0.6133, 0.743, 0.8665], ["Zr", 0.1806, 0.3009, 0.7054], ["O", 0.8352, 0.2754, 0.847], ["O", 0.6626, 0.8093, 0.633], ["O", 0.4657, 0.9707, 0.6319], ["O", 0.8138, 0.1888, 0.9608], ["O", 0.6622, 0.3387, 0.9644], ["O", 0.2628, 0.4937, 0.9097], ["O", 0.5374, 0.5541, 0.9103], ["O", 0.7004, 0.8148, 0.794], ["O", 0.0219, 0.5348, 0.9629], ["Zr", 0.4571, 0.6144, 0.6607], ["Nb", 0.6316, 0.4035, 0.8182], ["O", 0.4579, 0.351, 0.7982], ["O", 0.7527, 0.9759, 0.8432], ["O", 0.6203, 0.9999, 0.784], ["O", 0.3294, 0.9883, 0.9152], ["O", 0.5519, 0.3381, 0.6877], ["Zr", 0.7744, 0.3517, 0.8825], ["O", 0.3394, 0.6886, 0.9621], ["O", 0.1727, 0.8099, 0.8373], ["Nb", 0.1793, 0.3059, 0.8886], ["O", 0.0218, 0.2979, 0.908], ["O", 0.2734, 0.1348, 0.6329], ["O", 0.006, 0.982, 0.9583], ["O", 0.0029, 0.4953, 0.6357], ["O", 0.6702, 0.3634, 0.6333], ["Nb", 0.6705, 0.4792, 0.6617], ["O", 0.0064, 0.8529, 0.6762], ["O", 0.1973, 0.164, 0.9064], ["O", 0.5122, 0.4981, 0.6347], ["O", 0.3535, 0.4297, 0.8678], ["Zr", 0.0265, 0.3447, 0.8234], ["O", 0.8821, 0.2017, 0.7959], ["Zr", 0.6595, 0.1838, 0.9406], ["O", 0.5097, 0.9672, 0.8464], ["Zr", 0.6628, 0.9497, 0.8826], ["O", 0.9155, 0.5667, 0.8685], ["O", 0.824, 0.5359, 0.8099], ["O", 0.6288, 0.3267, 0.9121], ["O", 0.3081, 0.346, 0.7429], ["O", 0.3819, 0.7754, 0.7986], ["O", 0.6546, 0.6458, 0.6771], ["Nb", 0.148, 0.046, 0.662], ["O", 0.8427, 0.6524, 0.9631], ["O", 0.983, 0.974, 0.6331], ["O", 0.523, 0.0363, 0.6877], ["O", 0.165, 0.6599, 0.9175], ["Nb", 0.3483, 0.4108, 0.7785], ["O", 0.1428, 0.3726, 0.9615], ["O", 0.1841, 0.3677, 0.7974], ["O", 0.8375, 0.5309, 0.6803], ["O", 0.0364, 0.3621, 0.6893], ["O", 0.0678, 0.5418, 0.8235], ["Nb", 0.4441, 0.6028, 0.8868], ["O", 0.6262, 0.5886, 0.8264], ["Nb", 0.6305, 0.9599, 0.7047], ["O", 0.9371, 0.4052, 0.7518], ["O", 0.4831, 0.806, 0.9049], ["Nb", 0.431, 0.1494, 0.7004], ["Nb", 0.7331, 0.7753, 0.8322], ["O", 0.028, 0.2129, 0.738], ["Zr", 0.6918, 0.11, 0.8199], ["O", 0.6974, 0.1384, 0.8988], ["Nb", 0.5459, 0.8091, 0.7757], ["Nb", 0.357, 0.8584, 0.6613], ["Zr", 0.8123, 0.8294, 0.6588], ["Nb", 0.2041, 0.0263, 0.9323], ["O", 0.8, 0.6643, 0.9151], ["O", 0.5645, 0.8336, 0.7366], ["O", 0.0739, 0.1668, 0.6714], ["Zr", 0.6456, 0.4888, 0.9379], ["O", 0.3079, 0.1411, 0.9619], ["O", 0.857, 0.1872, 0.6347], ["O", 0.4804, 0.7975, 0.6811], ["O", 0.6367, 0.2463, 0.8054], ["O", 0.3299, 0.4739, 0.6873], ["Nb", 0.8863, 0.2301, 0.7533], ["Zr", 0.0216, 0.6747, 0.6622], ["O", 0.1715, 0.8141, 0.6335], ["O", 0.8352, 0.6663, 0.6351], ["Nb", 0.0163, 0.3339, 0.6512], ["O", 0.5059, 0.0028, 0.9593], ["O", 0.7722, 0.9503, 0.6874], ["Zr", 0.3502, 0.8218, 0.9345], ["O", 0.0348, 0.8604, 0.9172], ["O", 0.5112, 0.485, 0.9637], ["O", 0.4387, 0.1306, 0.7362], ["O", 0.3486, 0.6821, 0.6353], ["Nb", 0.0948, 0.4564, 0.9334], ["O", 0.9037, 0.7863, 0.8352], ["Nb", 0.3401, 0.8039, 0.8354], ["O", 0.2596, 0.1648, 0.6969], ["O", 0.3328, 0.6684, 0.8572], ["O", 0.9064, 0.4508, 0.9172], ["Nb", 0.9791, 0.6466, 0.8347]]}, "definitions": "The barrier for holes is the channel's valence edge less the insulator's, and that for electrons is the insulator's conduction edge less the channel's. By our own rule, the glass's valence edge passes over one filled level for every 20 anions, which in oxides usually puts it 0.2 to 0.7 eV under the highest, and with nitrogen can put it further. Its conduction edge passes over up to as many empty levels that are spread over fewer than ten atoms.", "run_times": ["r²SCAN and HSE06 on the channel's crystal (4 atoms): 11 s on 16 vCPUs (Intel Xeon).", "melt, quench and vibrations of the glass with PET-MAD, 6 runs (99 atoms): 1,714 to 1,851 s each on 4 vCPUs (AMD EPYC).", "r²SCAN relaxation of the glass in the DFT code, 6 runs (99 atoms): 218 to 491 s each on 16 vCPUs (Intel Xeon).", "levels of the glass in the DFT code, once with HSE06 and twice with dielectric-dependent PBE0, 6 runs (99 atoms): 232 to 501 s each on 16 vCPUs (AMD EPYC, Intel Xeon).", "melt and quench of the insulator on the channel with PET-MAD, 10 runs (276 atoms): 976 to 2,521 s each on 16 vCPUs (AMD EPYC, Intel Xeon).", "r²SCAN relaxation of the stack in the DFT code, 10 runs (366 atoms): 465 to 1,116 s each on 16 vCPUs (Intel Xeon)."]}